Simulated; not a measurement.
{"formula": "Ta2Co2In", "space_group": "P4/mbm", "property": "plasma frequency and Fermi velocity", "method": {"name": "r²SCAN", "program": "The DFT code and BoltzTraP2 26.3.1", "known_error": "In our tests on 28 metals, its plasma frequencies missed the measured ones by 13% in the median and were mostly too high, most of all in the magnets Fe and FeSn, at 1.7 and 2.6 times the measured."}, "notes": ["BoltzTraP2 interpolated the bands from 1470 irreducible k-points. The sums over the Fermi surface are at 300 K, without spin–orbit coupling. The plasma frequency is Drude's, unscreened. All electrons are taken to have one mean free path λ, which isn't calculated. Correlations that make electrons heavier are left out.", "These are the figures of the magnetic order that is given, and can change much with that order.", "The remaining notes are on the crystal's structure and ground state.", "r²SCAN puts the magnetic metals Cr, Fe and Co too low in energy beside many of their compounds, so one that has been made can seem unstable, most of all where that element is among its competing phases.", "r²SCAN can give a metal moments that are too large, or that the real one lacks, and can choose the wrong order."], "structure": {"cell": {"a": 7.049, "c": 3.084}, "sites": [["Ta", "4g", 0.1638, 0.6638, 0], ["Co", "4h", 0.3709, 0.8709, 0.5], ["In", "2b", 0, 0, 0.5]], "relaxed_in": "r²SCAN", "starting_structure": "a calculated one from the Alexandria database"}, "values": {"plasma_frequency_eV": 2.29, "rms_fermi_velocity_1e5_m_per_s": 3.32, "resistivity_times_mean_free_path_1e-16_ohm_m2": 32.6, "lowest_plasma_frequency_eV": 1.67, "highest_plasma_frequency_eV": 3.19, "resistivity_times_mean_free_path_along_best_axis_1e-16_ohm_m2": 17.3, "resistivity_times_mean_free_path_along_worst_axis_1e-16_ohm_m2": 58.5}, "ground_state": {"method": "r²SCAN", "program": "dft", "energy_above_hull_meV_per_atom": 67, "magnetic_order": "antiferromagnetic"}, "notes_on_the_results": {"notes": ["The plasma frequency is 1.67 eV in the ab plane and 3.19 along c, with a root mean square of 2.29. On their own k-mesh, these sums have 0.28 states per eV and atom at the Fermi level.", "The resistivity times λ is 58.5 × 10⁻¹⁶ Ω m² in the ab plane and 17.3 along c, with a harmonic mean of 32.6."]}, "run_times": {"this_property": ["r²SCAN single point with band energies, 9 runs (10 atoms, 550 k-points, spin-polarised): from 26 s (bands at 99 k-points) to 38 s (bands at 320 k-points) on 16 vCPUs (AMD EPYC), summing to 4.7 min.", "BoltzTraP2, band interpolation and Boltzmann transport, 4 runs (10 atoms, 10 bands): from 3 s (99 irreducible k-points) to 15 s (1,470 irreducible k-points) on 4 vCPUs (AMD EPYC), summing to 27 s.", "Together these used 78 vCPU-minutes."]}}